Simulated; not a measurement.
{"formula": "SrMg3TiN4", "space_group": "Cm", "property": "large polarons", "method": {"name": "r²SCAN, by Fröhlich's model and Feynman's solution of it, from the band masses, the Born charges and the vibrations at Γ", "program": "dft", "known_error": "In our tests on six simple semiconductors and halides, the electrons' coupling lay within 20% of the value that follows from measurements in five (listed by Devreese, arXiv:cond-mat/0004497) and was half of it in CuCl (whose measured phonon we took from memory), and holes, edges of d or f bands and compounds of Pb, Bi or Po weren't tested."}, "notes": ["Masses are in electron masses, at the polar phonons' energy from each band edge, and α is the Fröhlich coupling. The model leaves out short-range forces, which can trap a carrier whatever its α.", "Here k is in the reciprocal vectors of the cell that is given.", "The remaining notes are on the crystal's structure and ground state.", "The gap in r²SCAN is typically 20 to 30% too narrow, by our tests."], "structure": {"cell": {"a": 11.71, "b": 3.438, "c": 8.337, "beta": 134.07}, "sites": [["Sr", "2a", 0, 0, 0], ["Mg", "2a", 0.1741, 0, 0.8271], ["Mg", "2a", 0.366, 0, 0.5538], ["Mg", "2a", 0.8147, 0, 0.1869], ["Ti", "2a", 0.6309, 0, 0.4469], ["N", "2a", 0.2095, 0, 0.6151], ["N", "2a", 0.4136, 0, 0.1782], ["N", "2a", 0.5907, 0, 0.8559], ["N", "2a", 0.7439, 0, 0.3594]], "relaxed_in": "r²SCAN", "starting_structure": "a calculated one, made by putting other elements into a structure from the Materials Project or the Crystallography Open Database and relaxing it with the learned potential PET-OMat"}, "values": {"electron_frohlich_coupling": 2.31, "electron_polaron_binding_meV": 132, "electron_polaron_mass_m_e": 2.7, "hole_frohlich_coupling": null, "hole_polaron_binding_meV": null, "hole_polaron_mass_m_e": null, "mean_longitudinal_polar_phonon_meV": 55}, "ground_state": {"method": "r²SCAN", "program": "dft", "energy_above_hull_meV_per_atom": 35, "magnetic_order": "none"}, "notes_on_the_results": {"notes": ["ε∞ is 5.54 and ε₀ is 15.5, and 1/ε∞ − 1/ε₀, as a mean over directions, is 0.116. The longitudinal polar modes that screen most lie between 16 and 97 meV. One mean stands for them only roughly.", "Electrons, at a point near k = (0.25, 0.43, −0.35): the conductivity mass is 1.6, and α uses ⟨√m⟩² = 1.4. Summed over the polar modes, α is 2.31, and with a mean phonon of 56 meV the length √(ħ/2mω) is 6.9 Å. The polaron is bound by 132 meV, and its mass is 2.7.", "Holes, at a point near k = (0, 0.17, 0): the conductivity mass is 1.4, and α uses ⟨√m⟩² = 1.4. Summed over the polar modes, α is 2.33, and with a mean phonon of 55 meV the length √(ħ/2mω) is 7.0 Å. The polaron is bound by 133 meV, and its mass is 2.3. None of these numbers for the holes counts as a value, since in r²SCAN another valley at the zone-boundary point k = (0, 0, 0.5), or a flat stretch of the band, lies within 0.05 eV of their edge, and the model leaves that out.", "Each band within 0.12 eV of an edge is calculated out to 0.4 Å⁻¹ from it, and interpolated smoothly between the calculated directions. The conductivity mass is from the carriers' mean squared speed in those bands, by Boltzmann's weights. Their kT is set to two fifths of the phonons' energy, so that a parabolic band's current would be carried at that energy.", "For the coupling and the range of masses, a band is taken as a parabola in each direction, which understates α and the polaron's mass where it flattens further out. Where it doesn't reach the phonons' energy, the parabola is fitted where it comes nearest to that, and is rough. In the coupling, a split-off band counts by its Boltzmann factor at 300 K, or is left out if it's over 0.04 eV away and flat in some direction. A polaron's mass is the conductivity mass times the factor that Feynman's whole solution gives for the ellipsoid that best fits its band.", "The remaining notes are on the crystal's structure and ground state.", "The crystal lies 35 meV per atom above another structure of this formula, one built by analogy with a form of SrMg₃SiN₄, in space group I4_1/a."]}, "run_times": {"this_property": ["r²SCAN DFPT Γ-point phonons, permittivity and Born charges with their ground state (9 atoms, 144 k-points, further k-points of its own for the field's response): 28 s on 16 vCPUs (Intel Xeon).", "r²SCAN single point with band energies, 2 runs (9 atoms, 81 k-points): 8 s (bands at 197 k-points) and 18 s (bands at 393 k-points) on 16 vCPUs (Intel Xeon).", "r²SCAN single point with band energies, 6 runs (9 atoms, 81 k-points): from 8 s (bands at 1 k-point) to 12 s (bands at 31 k-points) on 4 vCPUs (Intel Xeon), summing to 60 s.", "Together these used 18 vCPU-minutes."]}}